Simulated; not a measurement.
{"series": "decomposition of an adsorbed fragment, as the crystal changes (reaction: Ga(CH₃)₂* → GaCH₃* + CH₃*; face: (110); cover of the other sites: none; site: two bonded surface atoms; group's atom: the anion; other atom's group: CH₃)", "what_changes": "the crystal", "about": "These values are gathered from the members' own records, and the series may have further members that aren't given here. A pair of members is compared in the methods that have both. The methods disagree on it if two put it in opposite orders, each by more than any stated margin, and it's otherwise too close to tell if one is within that margin. Signs are counted likewise. A percentage is null where the mean size is within the margin. Agreement between methods doesn't show that they're right.", "quantities": [{"quantity": "the barrier from the lowest earlier minimum on the surface to the saddle, in eV", "methods_and_checks": ["Plane-wave PAW DFT on slabs in the DFT code, with no zero-point terms. A learned potential proposed the structures, r²SCAN+rVV10 converged them, and any other method is a single point on those. This sort of step missed our check against measurements. Against a barrier that we estimated from the measured lifetime of SiH₃ on Si(001) and an assumed prefactor, with zero-point terms added and the lowest of our mechanisms, r²SCAN+rVV10 was 0.34 eV too low (36% of its size). On the same structures the error was 0.34 eV (37%) in HSE06-D3(BJ), 0.53 eV (56%) in rev-vdW-DF2, 0.40 eV (43%) in RPBE. RPBE has no dispersion term, so can put a state that dispersion binds, as it does a large adsorbed molecule, far too high. The methods' agreement is therefore also counted without it."], "members": [{"member": "AlAs, at two bonded surface atoms (Al–CH₃ and As–Ga(CH₃)₂)", "r²SCAN+rVV10": 0.75, "HSE06-D3(BJ)": 0.77, "rev-vdW-DF2": 0.67, "RPBE": 0.74, "ωB97M-V": 0.9}, {"member": "GaAs, at two bonded surface atoms (Ga–CH₃ and As–Ga(CH₃)₂)", "note": "Its own record lists a doubt.", "r²SCAN+rVV10": 0.66, "HSE06-D3(BJ)": 0.71, "rev-vdW-DF2": 0.72, "RPBE": 0.61, "ωB97M-V": 0.85}, {"member": "GaSb, at two bonded surface atoms (Ga–CH₃ and Sb–Ga(CH₃)₂)", "note": "Its own record lists a doubt.", "r²SCAN+rVV10": 0.97, "HSE06-D3(BJ)": 1.0, "rev-vdW-DF2": 0.89, "RPBE": 0.97}, {"member": "InAs, at two bonded surface atoms (In–CH₃ and As–Ga(CH₃)₂)", "r²SCAN+rVV10": 1.0, "HSE06-D3(BJ)": 1.07, "rev-vdW-DF2": 0.97, "RPBE": 0.82, "ωB97M-V": 1.19}, {"member": "InP, at two bonded surface atoms (In–CH₃ and P–Ga(CH₃)₂)", "note": "Its own record lists a doubt.", "r²SCAN+rVV10": 0.77, "HSE06-D3(BJ)": 0.83, "rev-vdW-DF2": 0.79, "RPBE": 0.81, "ωB97M-V": 0.92}], "agreement": {"margin": 0.03, "all methods but RPBE": {"on_each_member's_sign": {"agree": 5, "disagree": 0}, "on_each_pair's_order": {"agree": 7, "disagree": 1, "too_close_to_tell": 2}}, "all methods": {"on_each_member's_sign": {"agree": 5, "disagree": 0}, "on_each_pair's_order": {"agree": 6, "disagree": 2, "too_close_to_tell": 2}}, "HSE06-D3(BJ) against r²SCAN+rVV10": {"on_each_member's_sign": {"agree": 5, "disagree": 0}, "on_each_pair's_order": {"agree": 8, "disagree": 0, "too_close_to_tell": 2}, "mean_difference": 0.046, "mean_absolute_difference_as_percent_of_the_mean_size": 5.5, "mean_absolute_difference_in_changes_between_members_as_percent_of_their_mean_size": 14.4}, "rev-vdW-DF2 against r²SCAN+rVV10": {"on_each_member's_sign": {"agree": 5, "disagree": 0}, "on_each_pair's_order": {"agree": 7, "disagree": 1, "too_close_to_tell": 2}, "mean_difference": -0.022, "mean_absolute_difference_as_percent_of_the_mean_size": 6.5, "mean_absolute_difference_in_changes_between_members_as_percent_of_their_mean_size": 42.2}, "ωB97M-V against r²SCAN+rVV10": {"on_each_member's_sign": {"agree": 4, "disagree": 0}, "on_each_pair's_order": {"agree": 5, "disagree": 0, "too_close_to_tell": 1}, "mean_difference": 0.17, "mean_absolute_difference_as_percent_of_the_mean_size": 21.4, "mean_absolute_difference_in_changes_between_members_as_percent_of_their_mean_size": 15.4}, "RPBE against r²SCAN+rVV10": {"on_each_member's_sign": {"agree": 5, "disagree": 0}, "on_each_pair's_order": {"agree": 7, "disagree": 0, "too_close_to_tell": 3}, "mean_difference": -0.04, "mean_absolute_difference_as_percent_of_the_mean_size": 6.7, "mean_absolute_difference_in_changes_between_members_as_percent_of_their_mean_size": 54.4}}}, {"quantity": "the largest rise on the whole way from the reactants to the products, any desorption included, in eV", "methods_and_checks": ["Plane-wave PAW DFT on slabs in the DFT code, with no zero-point terms. A learned potential proposed the structures, r²SCAN+rVV10 converged them, and any other method is a single point on those. This sort of step missed our check against measurements. Against a barrier that we estimated from the measured lifetime of SiH₃ on Si(001) and an assumed prefactor, with zero-point terms added and the lowest of our mechanisms, r²SCAN+rVV10 was 0.34 eV too low (36% of its size). On the same structures the error was 0.34 eV (37%) in HSE06-D3(BJ), 0.53 eV (56%) in rev-vdW-DF2, 0.40 eV (43%) in RPBE. RPBE has no dispersion term, so can put a state that dispersion binds, as it does a large adsorbed molecule, far too high. The methods' agreement is therefore also counted without it."], "members": [{"member": "AlAs, at two bonded surface atoms (Al–CH₃ and As–Ga(CH₃)₂)", "r²SCAN+rVV10": 0.75, "HSE06-D3(BJ)": 0.77, "rev-vdW-DF2": 0.67, "RPBE": 0.74, "ωB97M-V": 0.9}, {"member": "GaAs, at two bonded surface atoms (Ga–CH₃ and As–Ga(CH₃)₂)", "note": "Its own record lists a doubt.", "r²SCAN+rVV10": 0.66, "HSE06-D3(BJ)": 0.71, "rev-vdW-DF2": 0.72, "RPBE": 0.61, "ωB97M-V": 0.85}, {"member": "GaSb, at two bonded surface atoms (Ga–CH₃ and Sb–Ga(CH₃)₂)", "note": "Its own record lists a doubt.", "r²SCAN+rVV10": 0.97, "HSE06-D3(BJ)": 1.0, "rev-vdW-DF2": 0.89, "RPBE": 0.97}, {"member": "InAs, at two bonded surface atoms (In–CH₃ and As–Ga(CH₃)₂)", "r²SCAN+rVV10": 1.0, "HSE06-D3(BJ)": 1.07, "rev-vdW-DF2": 0.97, "RPBE": 0.82, "ωB97M-V": 1.19}, {"member": "InP, at two bonded surface atoms (In–CH₃ and P–Ga(CH₃)₂)", "note": "Its own record lists a doubt.", "r²SCAN+rVV10": 0.77, "HSE06-D3(BJ)": 0.83, "rev-vdW-DF2": 0.79, "RPBE": 0.81, "ωB97M-V": 0.92}], "agreement": {"margin": 0.03, "all methods but RPBE": {"on_each_member's_sign": {"agree": 5, "disagree": 0}, "on_each_pair's_order": {"agree": 7, "disagree": 1, "too_close_to_tell": 2}}, "all methods": {"on_each_member's_sign": {"agree": 5, "disagree": 0}, "on_each_pair's_order": {"agree": 6, "disagree": 2, "too_close_to_tell": 2}}, "HSE06-D3(BJ) against r²SCAN+rVV10": {"on_each_member's_sign": {"agree": 5, "disagree": 0}, "on_each_pair's_order": {"agree": 8, "disagree": 0, "too_close_to_tell": 2}, "mean_difference": 0.046, "mean_absolute_difference_as_percent_of_the_mean_size": 5.5, "mean_absolute_difference_in_changes_between_members_as_percent_of_their_mean_size": 14.4}, "rev-vdW-DF2 against r²SCAN+rVV10": {"on_each_member's_sign": {"agree": 5, "disagree": 0}, "on_each_pair's_order": {"agree": 7, "disagree": 1, "too_close_to_tell": 2}, "mean_difference": -0.022, "mean_absolute_difference_as_percent_of_the_mean_size": 6.5, "mean_absolute_difference_in_changes_between_members_as_percent_of_their_mean_size": 42.2}, "ωB97M-V against r²SCAN+rVV10": {"on_each_member's_sign": {"agree": 4, "disagree": 0}, "on_each_pair's_order": {"agree": 5, "disagree": 0, "too_close_to_tell": 1}, "mean_difference": 0.17, "mean_absolute_difference_as_percent_of_the_mean_size": 21.4, "mean_absolute_difference_in_changes_between_members_as_percent_of_their_mean_size": 15.4}, "RPBE against r²SCAN+rVV10": {"on_each_member's_sign": {"agree": 5, "disagree": 0}, "on_each_pair's_order": {"agree": 7, "disagree": 0, "too_close_to_tell": 3}, "mean_difference": -0.04, "mean_absolute_difference_as_percent_of_the_mean_size": 6.7, "mean_absolute_difference_in_changes_between_members_as_percent_of_their_mean_size": 54.4}}}, {"quantity": "the reaction energy, in eV", "methods_and_checks": ["Plane-wave PAW DFT on slabs in the DFT code, with no zero-point terms. A learned potential proposed the structures, r²SCAN+rVV10 converged them, and any other method is a single point on those. This sort of step missed our check against measurements. Against a barrier that we estimated from the measured lifetime of SiH₃ on Si(001) and an assumed prefactor, with zero-point terms added and the lowest of our mechanisms, r²SCAN+rVV10 was 0.34 eV too low (36% of its size). On the same structures the error was 0.34 eV (37%) in HSE06-D3(BJ), 0.53 eV (56%) in rev-vdW-DF2, 0.40 eV (43%) in RPBE. RPBE has no dispersion term, so can put a state that dispersion binds, as it does a large adsorbed molecule, far too high. The methods' agreement is therefore also counted without it."], "members": [{"member": "AlAs, at two bonded surface atoms (Al–CH₃ and As–Ga(CH₃)₂)", "r²SCAN+rVV10": -0.01, "HSE06-D3(BJ)": -0.01, "rev-vdW-DF2": -0.02, "RPBE": -0.03, "ωB97M-V": 0.12}, {"member": "GaAs, at two bonded surface atoms (Ga–CH₃ and As–Ga(CH₃)₂)", "note": "Its own record lists a doubt.", "r²SCAN+rVV10": 0.26, "HSE06-D3(BJ)": 0.25, "rev-vdW-DF2": 0.23, "RPBE": 0.22, "ωB97M-V": 0.41}, {"member": "GaSb, at two bonded surface atoms (Ga–CH₃ and Sb–Ga(CH₃)₂)", "note": "Its own record lists a doubt.", "r²SCAN+rVV10": 0.21, "HSE06-D3(BJ)": 0.24, "rev-vdW-DF2": 0.08, "RPBE": 0.0}, {"member": "InAs, at two bonded surface atoms (In–CH₃ and As–Ga(CH₃)₂)", "note": "Its value was withheld."}, {"member": "InP, at two bonded surface atoms (In–CH₃ and P–Ga(CH₃)₂)", "note": "Its own record lists a doubt.", "r²SCAN+rVV10": 0.25, "HSE06-D3(BJ)": 0.2, "rev-vdW-DF2": -0.01, "RPBE": 0.15, "ωB97M-V": 0.31}], "agreement": {"margin": 0.03, "all methods but RPBE": {"on_each_member's_sign": {"agree": 2, "disagree": 0, "too_close_to_tell": 2}, "on_each_pair's_order": {"agree": 2, "disagree": 1, "too_close_to_tell": 3}}, "all methods": {"on_each_member's_sign": {"agree": 1, "disagree": 0, "too_close_to_tell": 3}, "on_each_pair's_order": {"agree": 1, "disagree": 1, "too_close_to_tell": 4}}, "HSE06-D3(BJ) against r²SCAN+rVV10": {"on_each_member's_sign": {"agree": 3, "disagree": 0, "too_close_to_tell": 1}, "on_each_pair's_order": {"agree": 3, "disagree": 1, "too_close_to_tell": 2}, "mean_difference": -0.0075, "mean_absolute_difference_as_percent_of_the_mean_size": 12.3, "mean_absolute_difference_in_changes_between_members_as_percent_of_their_mean_size": 29.4}, "rev-vdW-DF2 against r²SCAN+rVV10": {"on_each_member's_sign": {"agree": 2, "disagree": 0, "too_close_to_tell": 2}, "on_each_pair's_order": {"agree": 3, "disagree": 1, "too_close_to_tell": 2}, "mean_difference": -0.107, "mean_absolute_difference_as_percent_of_the_mean_size": 58.9, "mean_absolute_difference_in_changes_between_members_as_percent_of_their_mean_size": 100.0}, "ωB97M-V against r²SCAN+rVV10": {"on_each_member's_sign": {"agree": 2, "disagree": 0, "too_close_to_tell": 1}, "on_each_pair's_order": {"agree": 2, "disagree": 0, "too_close_to_tell": 1}, "mean_difference": 0.113, "mean_absolute_difference_as_percent_of_the_mean_size": 65.4, "mean_absolute_difference_in_changes_between_members_as_percent_of_their_mean_size": 33.3}, "RPBE against r²SCAN+rVV10": {"on_each_member's_sign": {"agree": 2, "disagree": 0, "too_close_to_tell": 2}, "on_each_pair's_order": {"agree": 4, "disagree": 0, "too_close_to_tell": 2}, "mean_difference": -0.0925, "mean_absolute_difference_as_percent_of_the_mean_size": 50.7, "mean_absolute_difference_in_changes_between_members_as_percent_of_their_mean_size": 74.1}}}]}